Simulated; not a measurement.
{"formula": "La2NiRhO6", "space_group": "P2_1/c", "property": "magnetic ground state among collinear orders", "method": {"name": "r²SCAN+U (U = 2.4 eV on Ni)", "program": "dft", "known_error": "On oxides and halides with a U in our tests, it told rightly whether a magnet has a net moment or is an antiferromagnet in 158 of 184, missed measured ordered moments by 0.3 μB on average, and gave an order to 10 of 11 that really have none. Its competing phases and elements may have used any of our builds. Put on one zero, their energies agreed within 0.13 meV per atom in nine of ten, but about one magnetic run in fifty ended in another state."}, "notes": ["The moments are spins alone, and a site's is that within a sphere whose radius is about 0.4 of its atom's shortest bond. That holds only a third to three quarters of a 4d or 5d ion's spin.", "A label such as O2 counts that element's sites, in the structure's order."], "caution": "Some of these results are doubtful; see the notes after them.", "values": {"magnetic_order": "antiferromagnetic", "kind_of_order_is_decided_in_this_method": true, "net_moment_μB_per_formula_unit": 0.0, "site_moments_μB": {"Ni": [1.65, -1.65], "Rh": [0.49, -0.49], "O2": [0.09, -0.09, 0.05, -0.05], "O3": [0.07, -0.07]}, "list_of_orders": [{"order": "parallel spins", "energy_meV_per_magnetic_atom": 0}, {"order": "spins opposed in 1/4 of the Ni–Rh pairs at 3.92 Å, 1/4 at 3.96 Å, half of the Ni–Ni pairs at 5.55 Å and none at 5.59 Å", "energy_meV_per_magnetic_atom": 0.1}, {"order": "the ground state's order (spins opposed in half of the Ni–Rh pairs at 3.92 Å, half at 3.96 Å, all of the Ni–Ni pairs at 5.55 Å and none at 5.59 Å)", "energy_meV_per_magnetic_atom": 0.3}, {"order": "Ni opposed to Rh (spins opposed in all of the Ni–Rh pairs at 3.92 Å, all at 3.96 Å, none of the Ni–Ni pairs at 5.55 Å and none at 5.59 Å)", "energy_meV_per_magnetic_atom": 5.6}]}, "structure": {"cell": {"a": 5.567, "b": 5.636, "c": 9.562, "beta": 125.03}, "sites": [["La", "4e", 0.2377, 0.0455, 0.7484], ["Ni", "2a", 0, 0, 0], ["Rh", "2d", 0.5, 0, 0.5], ["O", "4e", 0.1604, 0.2076, 0.4531], ["O", "4e", 0.2576, 0.7134, 0.4587], ["O", "4e", 0.3353, 0.0164, 0.2533]], "relaxed_in": "r²SCAN+U (U = 2.4 eV on Ni)", "starting_structure": "a calculated one from the Materials Project"}, "ground_state": {"method": "r²SCAN+U", "program": "dft", "energy_above_hull_meV_per_atom": 0}, "notes_on_the_results": {"notes": ["By their coarse meshes of k-points, the list's energies can be several meV off.", "Spins are opposed in half of the Ni–Rh pairs at 3.92 Å and in half at 3.96 Å. The spins form (1 0 −2) layers 2.3 Å apart, two up and two down. The pairs that O bridges at over 140° are Ni–O–Rh at 3.92 Å (153°) and 3.96 Å (152 to 153°), half opposed.", "This is the lowest state found from 17 collinear starts. The list's distances and energies, per Ni or Rh atom, are from rougher runs with fewer k-points, on the structure relaxed from parallel spins. With the two compared states relaxed and with the full k-points, this state lies 3.5 meV per Ni or Rh atom below parallel spins. The list leaves out further states, from +0.6 up.", "In its magnetic order, a distortion shifts atoms by up to 0.02 Å, which is averaged out in the structure that is given.", "The electrons with a U may settle in several states, and this is the lowest that a search found in this cell.", "The crystal has moments on Rh, which has no U, and in our tests on such compounds so narrow a gap in r²SCAN+U was typically a seventh of HSE06's.", "The ground state leaves out spin–orbit coupling, which is strong on Rh, and can change or remove the moments, and with them the order and any gap."]}}